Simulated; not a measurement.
{"material": "amorphous Tm₂O₃ on 3C-SiC", "family": "amorphous insulators on silicon, germanium and other cubic channels", "design": {"channel": "3C-SiC", "host": "Tm", "guest": null, "share": 0.4, "nitrogen": 0}, "what": "one periodic stack of amorphous Tm₂O₃ and 3C-SiC(001), with two interfaces", "formula": "Tm32C60O68Si70", "method": "A stack is periodic, with two abrupt interfaces on 3C-SiC(001), and has no native oxide, interlayer, hydrogen or fixed charge. Both of the channel's faces end in Si. The insulator has just enough extra anions to take the electrons of the faces' cut bonds. The insulator was melted and quenched between the faces by the learned potential PET-MAD, with every mass set to 25 u, under restraints that keep the channel whole, its back bonds free of anions, the anions apart and the film unpolarised. Then r²SCAN relaxed it for up to about eight steps at one k-point, with the channel's inner planes held, and lined up the two sides by the potentials at their atoms. The insulator's edges are medians over 6 cells of the glass alone, which PET-MAD quenched and r²SCAN relaxed. They are from PBE0 with 1/ε∞ of exact exchange, in one snapshot of PET-MAD's zero-point and 300 K vibrations. The channel's edges are HSE06's at r²SCAN's lattice, with the valence edge raised as spin–orbit coupling raises r²SCAN's. The code is our DFT code, but for the channel's lattice and spin–orbit shift and the glass's ε∞, which are VASP's.", "check_against_measurements": {"summary": "This method failed its check, against internal photoemission from one group on 12 channels and photoemission from seven groups on silicon. Between channels, a change in the insulator's conduction edge over the channel's valence edge was 0.68 eV off (root mean square), where 0.5 was allowed and predicting no change gives 0.70. A change of insulator was 0.69 eV off for electrons, against 0.64, and 0.87 for holes, against 0.92. Without silica, both were about twice as far off as predicting no change. Against internal photoemission, the conduction edges of insulators other than silica lay 0.5 eV too low on silicon, on average, and 0.5 eV too high on germanium. Barriers for holes were 0.7 eV too high on average, and Al₂O₃'s and HfO₂'s on silicon 0.9 to 2.3 eV too high. Nine of the alloy channels weren't compared, SiGe among them. The channel's gap, which the barrier for electrons subtracts, is unchecked, as are the density, the permittivity and the bonds.", "properties": {}}, "known_limit": "Where our DFT code holds a lanthanide's 4f shell in the core, it uses pslibrary's PAW files with an added f projector. That projector was set by agreement with VASP, so a repeat in VASP isn't wholly independent.", "caveats": ["The potential feels no long-range field, and it sets where the ions near the interface end up, and so the interface's dipole. Melting eight pairs again in r²SCAN moved their mean barriers by up to 0.7 eV, and the standard errors leave that out.", "A stack has a gap if r²SCAN gives it over 0.3 eV at its one k-point. The others are averaged in, and the mean is unsound if they are the majority.", "The learned potential treated Tm as Lu. DFT has Tm with its 4f shell in the core, so the edges leave out any 4f levels.", "By our own rule, a cell is partly crystallised if its cations' strongest Bragg peak is over half a perfect crystal's. Glassy ones have 0.15 to 0.4 of it, and some lie between.", "The hybrid's gaps of these glasses can miss those of real films by about 2 eV either way. Silica's is 9.9 eV against a measured 8.9 (Afanas'ev and Stesmans, 2000)."], "this_stack": {"electron_barrier_ev": 2.22, "hole_barrier_ev": 1.218, "r2scan_gap_at_one_k_point_ev": 2.571}, "mean_of_all_stacks": {"electron_barrier_ev": 2.853, "hole_barrier_ev": 0.583, "percent_with_a_gap": 100.0}, "partly_crystallised": false, "strongest_bragg_peak_of_the_cations": 0.36, "mean_atom_of_the_channel_faces": {"bonds_to_insulator_anions": 2.05, "bonds_to_insulator_cations": 0.0, "bonds_along_the_face": 0.0, "share_with_under_four_bonds": 0.0}, "largest_force_left_ev_angstrom": 0.14, "quench_ps": 14.1, "structure_from_learned_potential": {"lattice_angstrom": [[8.708, 4.354, 0.0], [-4.354, 8.708, 0.0], [0.0, 0.0, 30.59]], "sites_fractional": [["Si", 0.9804, 0.9963, 0.4227], ["Si", 0.292, 0.0926, 0.4403], ["Si", 0.1705, 0.3904, 0.4323], ["Si", 0.5255, 0.5199, 0.4283], ["Si", 0.402, 0.8016, 0.4251], ["Si", 0.6928, 0.9007, 0.4237], ["Si", 0.5998, 0.2058, 0.4255], ["Si", 0.8846, 0.2973, 0.4225], ["Si", 0.816, 0.6048, 0.4222], ["Si", 0.0998, 0.7016, 0.4231], ["C", 0.2435, 0.2463, 0.3981], ["C", 0.3453, 0.9542, 0.3952], ["C", 0.4531, 0.6526, 0.3912], ["C", 0.5493, 0.3598, 0.393], ["C", 0.6446, 0.053, 0.3908], ["C", 0.7506, 0.7518, 0.3896], ["C", 0.8505, 0.4517, 0.3885], ["C", 0.9404, 0.1486, 0.3892], ["C", 0.046, 0.8486, 0.3896], ["C", 0.1508, 0.5455, 0.3931], ["Si", 0.0993, 0.1985, 0.3572], ["Si", 0.1998, 0.9024, 0.3563], ["Si", 0.3012, 0.5972, 0.3562], ["Si", 0.3949, 0.3013, 0.3589], ["Si", 0.4943, 0.0019, 0.3565], ["Si", 0.6007, 0.7007, 0.3544], ["Si", 0.6979, 0.4019, 0.3547], ["Si", 0.7943, 0.099, 0.3542], ["Si", 0.899, 0.7998, 0.3538], ["Si", 0.0022, 0.499, 0.3546], ["C", 0.15, 0.05, 0.3203], ["C", 0.45, 0.15, 0.3203], ["C", 0.35, 0.45, 0.3203], ["C", 0.65, 0.55, 0.3203], ["C", 0.55, 0.85, 0.3203], ["C", 0.85, 0.95, 0.3203], ["C", 0.75, 0.25, 0.3203], ["C", 0.05, 0.35, 0.3203], ["C", 0.95, 0.65, 0.3203], ["C", 0.25, 0.75, 0.3203], ["Si", 0.0, 0.0, 0.2847], ["Si", 0.3, 0.1, 0.2847], ["Si", 0.2, 0.4, 0.2847], ["Si", 0.5, 0.5, 0.2847], ["Si", 0.4, 0.8, 0.2847], ["Si", 0.7, 0.9, 0.2847], ["Si", 0.6, 0.2, 0.2847], ["Si", 0.9, 0.3, 0.2847], ["Si", 0.8, 0.6, 0.2847], ["Si", 0.1, 0.7, 0.2847], ["C", 0.25, 0.25, 0.2491], ["C", 0.35, 0.95, 0.2491], ["C", 0.45, 0.65, 0.2491], ["C", 0.55, 0.35, 0.2491], ["C", 0.65, 0.05, 0.2491], ["C", 0.75, 0.75, 0.2491], ["C", 0.85, 0.45, 0.2491], ["C", 0.95, 0.15, 0.2491], ["C", 0.05, 0.85, 0.2491], ["C", 0.15, 0.55, 0.2491], ["Si", 0.1, 0.2, 0.2135], ["Si", 0.2, 0.9, 0.2135], ["Si", 0.3, 0.6, 0.2135], ["Si", 0.4, 0.3, 0.2135], ["Si", 0.5, 1.0, 0.2135], ["Si", 0.6, 0.7, 0.2135], ["Si", 0.7, 0.4, 0.2135], ["Si", 0.8, 0.1, 0.2135], ["Si", 0.9, 0.8, 0.2135], ["Si", 1.0, 0.5, 0.2135], ["C", 0.15, 0.05, 0.1779], ["C", 0.45, 0.15, 0.1779], ["C", 0.35, 0.45, 0.1779], ["C", 0.65, 0.55, 0.1779], ["C", 0.55, 0.85, 0.1779], ["C", 0.85, 0.95, 0.1779], ["C", 0.75, 0.25, 0.1779], ["C", 0.05, 0.35, 0.1779], ["C", 0.95, 0.65, 0.1779], ["C", 0.25, 0.75, 0.1779], ["Si", 0.0, 0.0, 0.1423], ["Si", 0.3, 0.1, 0.1423], ["Si", 0.2, 0.4, 0.1423], ["Si", 0.5, 0.5, 0.1423], ["Si", 0.4, 0.8, 0.1423], ["Si", 0.7, 0.9, 0.1423], ["Si", 0.6, 0.2, 0.1423], ["Si", 0.9, 0.3, 0.1423], ["Si", 0.8, 0.6, 0.1423], ["Si", 0.1, 0.7, 0.1423], ["C", 0.25, 0.25, 0.1068], ["C", 0.35, 0.95, 0.1068], ["C", 0.45, 0.65, 0.1068], ["C", 0.55, 0.35, 0.1068], ["C", 0.65, 0.05, 0.1068], ["C", 0.75, 0.75, 0.1068], ["C", 0.85, 0.45, 0.1068], ["C", 0.95, 0.15, 0.1068], ["C", 0.05, 0.85, 0.1068], ["C", 0.15, 0.55, 0.1068], ["Si", 0.1011, 0.2044, 0.0714], ["Si", 0.1972, 0.9004, 0.0724], ["Si", 0.2965, 0.5991, 0.0687], ["Si", 0.4037, 0.3002, 0.0691], ["Si", 0.5019, 0.9974, 0.0726], ["Si", 0.6002, 0.6982, 0.0722], ["Si", 0.6962, 0.3991, 0.0696], ["Si", 0.7976, 0.1013, 0.0713], ["Si", 0.9006, 0.8, 0.0721], ["Si", 0.0037, 0.5031, 0.0694], ["C", 0.1485, 0.0523, 0.0382], ["C", 0.4542, 0.1427, 0.0358], ["C", 0.3547, 0.4481, 0.0288], ["C", 0.6488, 0.5527, 0.0353], ["C", 0.5499, 0.8474, 0.0375], ["C", 0.85, 0.9504, 0.0376], ["C", 0.7444, 0.2475, 0.0322], ["C", 0.0571, 0.3531, 0.0319], ["C", 0.9501, 0.6548, 0.0348], ["C", 0.2405, 0.7545, 0.0349], ["Si", 0.9942, 0.0169, 0.0036], ["Si", 0.3028, 0.0848, 0.0046], ["Si", 0.2146, 0.3751, 0.9915], ["Si", 0.5019, 0.5339, 0.9948], ["Si", 0.3939, 0.8097, 0.0037], ["Si", 0.706, 0.8826, 0.0034], ["Si", 0.6016, 0.1625, 0.9955], ["Si", 0.8993, 0.3045, 0.0005], ["Si", 0.8012, 0.5967, 0.0007], ["Si", 0.0841, 0.732, 0.9964], ["Tm", 0.1023, 0.9899, 0.5307], ["O", 0.2321, 0.4149, 0.4805], ["Tm", 0.421, 0.4114, 0.6102], ["O", 0.1872, 0.0173, 0.6832], ["O", 0.2993, 0.0527, 0.4943], ["O", 0.9128, 0.581, 0.8527], ["Tm", 0.1709, 0.8704, 0.8237], ["O", 0.4146, 0.5711, 0.5621], ["O", 0.6821, 0.5594, 0.4512], ["O", 0.6602, 0.0947, 0.5137], ["Tm", 0.0975, 0.5589, 0.8915], ["Tm", 0.2928, 0.6004, 0.6955], ["O", 0.4593, 0.7031, 0.7323], ["O", 0.5391, 0.2169, 0.9506], ["Tm", 0.6371, 0.6176, 0.7026], ["Tm", 0.4584, 0.1411, 0.5336], ["O", 0.9568, 0.6528, 0.4509], ["O", 0.2177, 0.6734, 0.8479], ["O", 0.837, 0.9469, 0.4484], ["Tm", 0.2309, 0.2347, 0.8968], ["O", 0.0192, 0.2611, 0.6874], ["Tm", 0.5759, 0.0832, 0.6413], ["O", 0.2526, 0.2104, 0.9731], ["Tm", 0.1027, 0.3315, 0.5367], ["O", 0.2291, 0.4371, 0.6479], ["O", 0.9573, 0.6948, 0.6081], ["Tm", 0.4464, 0.7605, 0.5983], ["O", 0.4509, 0.5366, 0.4748], ["O", 0.8944, 0.2132, 0.771], ["O", 0.0119, 0.9313, 0.7812], ["Tm", 0.9076, 0.6524, 0.5448], ["O", 0.7898, 0.4781, 0.7796], ["O", 0.4123, 0.2852, 0.8577], ["O", 0.3379, 0.4542, 0.7537], ["O", 0.0152, 0.3452, 0.4514], ["O", 0.4174, 0.2267, 0.6552], ["O", 0.7159, 0.3161, 0.8527], ["O", 0.091, 0.6734, 0.6796], ["O", 0.2821, 0.1305, 0.758], ["O", 0.7535, 0.7427, 0.9758], ["Tm", 0.4198, 0.2755, 0.7244], ["O", 0.8529, 0.4507, 0.9748], ["O", 0.812, 0.4568, 0.53], ["O", 0.55, 0.8471, 0.4508], ["O", 0.4618, 0.1717, 0.4533], ["O", 0.2123, 0.4237, 0.9408], ["Tm", 0.3652, 0.6435, 0.7947], ["O", 0.7582, 0.0786, 0.5986], ["O", 0.2238, 0.0532, 0.8582], ["O", 0.2477, 0.7475, 0.4519], ["O", 0.9107, 0.9635, 0.6979], ["Tm", 0.3511, 0.9018, 0.7224], ["O", 0.349, 0.9491, 0.9761], ["Tm", 0.2679, 0.6235, 0.5163], ["Tm", 0.6056, 0.5246, 0.5265], ["O", 0.5056, 0.5815, 0.6475], ["O", 0.197, 0.7452, 0.7534], ["Tm", 0.1284, 0.8327, 0.6283], ["O", 0.5536, 0.9621, 0.6973], ["O", 0.3814, 0.8864, 0.7987], ["Tm", 0.9122, 0.1152, 0.6442], ["O", 0.2446, 0.8035, 0.5636], ["Tm", 0.7904, 0.2463, 0.5478], ["Tm", 0.9076, 0.3587, 0.8274], ["O", 0.3285, 0.793, 0.6555], ["O", 0.2808, 0.2541, 0.5717], ["O", 0.5991, 0.411, 0.7249], ["O", 0.5055, 0.974, 0.5829], ["O", 0.5575, 0.5804, 0.8246], ["Tm", 0.7225, 0.0159, 0.738], ["O", 0.0413, 0.8853, 0.9753], ["O", 0.4343, 0.6776, 0.9752], ["O", 0.7311, 0.1739, 0.6846], ["O", 0.091, 0.6477, 0.9529], ["O", 0.8372, 0.5332, 0.6846], ["O", 0.5726, 0.4874, 0.9507], ["Tm", 0.3961, 0.0969, 0.816], ["O", 0.9297, 0.8615, 0.5286], ["O", 0.5618, 0.1688, 0.7719], ["O", 0.7622, 0.7772, 0.7538], ["Tm", 0.0046, 0.5072, 0.6407], ["O", 0.1135, 0.0364, 0.4508], ["Tm", 0.9801, 0.7781, 0.7306], ["Tm", 0.7556, 0.6606, 0.814], ["Tm", 0.1943, 0.2029, 0.6376], ["O", 0.7443, 0.2584, 0.4499], ["O", 0.0799, 0.0333, 0.602], ["Tm", 0.0662, 0.1057, 0.7397], ["O", 0.0867, 0.349, 0.865], ["O", 0.9753, 0.3098, 0.6009], ["O", 0.0958, 0.545, 0.5451], ["O", 0.665, 0.7164, 0.5538], ["O", 0.976, 0.1639, 0.522], ["O", 0.57, 0.3255, 0.5628], ["Tm", 0.5705, 0.3508, 0.9014], ["Tm", 0.8184, 0.3466, 0.7194], ["O", 0.6644, 0.0166, 0.9752], ["Tm", 0.5925, 0.3803, 0.7984], ["Tm", 0.7276, 0.9277, 0.5484], ["O", 0.9498, 0.1584, 0.9751]]}, "structure_after_r2scan": {"lattice_angstrom": [[8.708, 4.354, 0.0], [-4.354, 8.708, 0.0], [0.0, 0.0, 30.59]], "sites_fractional": [["Si", 0.9856, 0.996, 0.424], ["Si", 0.2963, 0.0893, 0.4403], ["Si", 0.1728, 0.3903, 0.4331], ["Si", 0.5274, 0.5176, 0.4285], ["Si", 0.4043, 0.8011, 0.4257], ["Si", 0.6963, 0.9008, 0.4242], ["Si", 0.6043, 0.2063, 0.4254], ["Si", 0.888, 0.2977, 0.422], ["Si", 0.8198, 0.6046, 0.4222], ["Si", 0.1033, 0.7006, 0.4241], ["C", 0.2472, 0.2465, 0.3987], ["C", 0.3479, 0.9529, 0.3952], ["C", 0.4545, 0.6517, 0.3917], ["C", 0.5519, 0.3594, 0.3928], ["C", 0.6474, 0.0525, 0.391], ["C", 0.7527, 0.7518, 0.3899], ["C", 0.8526, 0.4518, 0.3883], ["C", 0.9426, 0.1471, 0.3896], ["C", 0.0487, 0.8481, 0.3904], ["C", 0.153, 0.5453, 0.3934], ["Si", 0.1011, 0.1987, 0.3577], ["Si", 0.201, 0.9022, 0.3567], ["Si", 0.3022, 0.5972, 0.3566], ["Si", 0.3964, 0.3013, 0.3592], ["Si", 0.4961, 0.0017, 0.3568], ["Si", 0.6019, 0.7008, 0.3549], ["Si", 0.6995, 0.4024, 0.3548], ["Si", 0.7966, 0.0989, 0.3545], ["Si", 0.901, 0.8004, 0.3544], ["Si", 0.004, 0.4993, 0.3549], ["C", 0.15, 0.05, 0.3203], ["C", 0.45, 0.15, 0.3203], ["C", 0.35, 0.45, 0.3203], ["C", 0.65, 0.55, 0.3203], ["C", 0.55, 0.85, 0.3203], ["C", 0.85, 0.95, 0.3203], ["C", 0.75, 0.25, 0.3203], ["C", 0.05, 0.35, 0.3203], ["C", 0.95, 0.65, 0.3203], ["C", 0.25, 0.75, 0.3203], ["Si", 0.0, 0.0, 0.2847], ["Si", 0.3, 0.1, 0.2847], ["Si", 0.2, 0.4, 0.2847], ["Si", 0.5, 0.5, 0.2847], ["Si", 0.4, 0.8, 0.2847], ["Si", 0.7, 0.9, 0.2847], ["Si", 0.6, 0.2, 0.2847], ["Si", 0.9, 0.3, 0.2847], ["Si", 0.8, 0.6, 0.2847], ["Si", 0.1, 0.7, 0.2847], ["C", 0.25, 0.25, 0.2491], ["C", 0.35, 0.95, 0.2491], ["C", 0.45, 0.65, 0.2491], ["C", 0.55, 0.35, 0.2491], ["C", 0.65, 0.05, 0.2491], ["C", 0.75, 0.75, 0.2491], ["C", 0.85, 0.45, 0.2491], ["C", 0.95, 0.15, 0.2491], ["C", 0.05, 0.85, 0.2491], ["C", 0.15, 0.55, 0.2491], ["Si", 0.1, 0.2, 0.2135], ["Si", 0.2, 0.9, 0.2135], ["Si", 0.3, 0.6, 0.2135], ["Si", 0.4, 0.3, 0.2135], ["Si", 0.5, 1.0, 0.2135], ["Si", 0.6, 0.7, 0.2135], ["Si", 0.7, 0.4, 0.2135], ["Si", 0.8, 0.1, 0.2135], ["Si", 0.9, 0.8, 0.2135], ["Si", 1.0, 0.5, 0.2135], ["C", 0.15, 0.05, 0.1779], ["C", 0.45, 0.15, 0.1779], ["C", 0.35, 0.45, 0.1779], ["C", 0.65, 0.55, 0.1779], ["C", 0.55, 0.85, 0.1779], ["C", 0.85, 0.95, 0.1779], ["C", 0.75, 0.25, 0.1779], ["C", 0.05, 0.35, 0.1779], ["C", 0.95, 0.65, 0.1779], ["C", 0.25, 0.75, 0.1779], ["Si", 0.0, 0.0, 0.1423], ["Si", 0.3, 0.1, 0.1423], ["Si", 0.2, 0.4, 0.1423], ["Si", 0.5, 0.5, 0.1423], ["Si", 0.4, 0.8, 0.1423], ["Si", 0.7, 0.9, 0.1423], ["Si", 0.6, 0.2, 0.1423], ["Si", 0.9, 0.3, 0.1423], ["Si", 0.8, 0.6, 0.1423], ["Si", 0.1, 0.7, 0.1423], ["C", 0.25, 0.25, 0.1068], ["C", 0.35, 0.95, 0.1068], ["C", 0.45, 0.65, 0.1068], ["C", 0.55, 0.35, 0.1068], ["C", 0.65, 0.05, 0.1068], ["C", 0.75, 0.75, 0.1068], ["C", 0.85, 0.45, 0.1068], ["C", 0.95, 0.15, 0.1068], ["C", 0.05, 0.85, 0.1068], ["C", 0.15, 0.55, 0.1068], ["Si", 0.1013, 0.2034, 0.0712], ["Si", 0.1971, 0.8989, 0.0725], ["Si", 0.2978, 0.5982, 0.0689], ["Si", 0.404, 0.2996, 0.0695], ["Si", 0.5023, 0.9973, 0.0724], ["Si", 0.6002, 0.6977, 0.072], ["Si", 0.6962, 0.3989, 0.0695], ["Si", 0.7974, 0.1003, 0.071], ["Si", 0.9007, 0.7989, 0.0717], ["Si", 0.004, 0.502, 0.0692], ["C", 0.1472, 0.0498, 0.0385], ["C", 0.4534, 0.1425, 0.0359], ["C", 0.357, 0.4471, 0.0305], ["C", 0.6486, 0.5518, 0.0352], ["C", 0.55, 0.847, 0.0377], ["C", 0.8495, 0.949, 0.0375], ["C", 0.7435, 0.2467, 0.0324], ["C", 0.0584, 0.3524, 0.0316], ["C", 0.95, 0.6527, 0.0345], ["C", 0.2413, 0.753, 0.0355], ["Si", 0.9946, 0.0125, 0.0034], ["Si", 0.3012, 0.0821, 0.0055], ["Si", 0.2223, 0.374, 0.9926], ["Si", 0.5012, 0.5314, 0.9947], ["Si", 0.3942, 0.8079, 0.0043], ["Si", 0.7048, 0.883, 0.0035], ["Si", 0.5989, 0.1633, 0.9953], ["Si", 0.9, 0.3013, 0.0011], ["Si", 0.8002, 0.596, 0.0007], ["Si", 0.0867, 0.7268, 0.9968], ["Tm", 0.1327, 0.9756, 0.5329], ["O", 0.2302, 0.4196, 0.4817], ["Tm", 0.4634, 0.4005, 0.61], ["O", 0.2559, 0.0035, 0.6844], ["O", 0.314, 0.0438, 0.4938], ["O", 0.9737, 0.5657, 0.8545], ["Tm", 0.2363, 0.8605, 0.8253], ["O", 0.4463, 0.563, 0.5625], ["O", 0.6859, 0.559, 0.451], ["O", 0.6863, 0.0897, 0.5132], ["Tm", 0.1562, 0.5532, 0.8933], ["Tm", 0.3472, 0.583, 0.6963], ["O", 0.5177, 0.6817, 0.7347], ["O", 0.5413, 0.2219, 0.9494], ["Tm", 0.6933, 0.6015, 0.703], ["Tm", 0.4836, 0.1301, 0.5323], ["O", 0.96, 0.6506, 0.451], ["O", 0.2816, 0.6656, 0.8503], ["O", 0.841, 0.9448, 0.4494], ["Tm", 0.3129, 0.2325, 0.8997], ["O", 0.0753, 0.2389, 0.6877], ["Tm", 0.6218, 0.0646, 0.642], ["O", 0.2523, 0.2074, 0.9741], ["Tm", 0.1324, 0.3186, 0.5418], ["O", 0.2748, 0.4219, 0.6483], ["O", 0.9905, 0.7014, 0.6128], ["Tm", 0.4889, 0.7499, 0.5979], ["O", 0.4585, 0.5283, 0.4759], ["O", 0.9605, 0.1988, 0.7724], ["O", 0.0728, 0.9154, 0.7827], ["Tm", 0.9347, 0.6442, 0.5504], ["O", 0.8598, 0.4611, 0.7821], ["O", 0.4965, 0.2745, 0.8572], ["O", 0.3878, 0.4354, 0.753], ["O", 0.0184, 0.3421, 0.4509], ["O", 0.4728, 0.2178, 0.6566], ["O", 0.7945, 0.2988, 0.8575], ["O", 0.1473, 0.6592, 0.6804], ["O", 0.3492, 0.1067, 0.7603], ["O", 0.7524, 0.7427, 0.9761], ["Tm", 0.4846, 0.261, 0.7264], ["O", 0.8485, 0.4458, 0.9744], ["O", 0.8396, 0.4527, 0.5302], ["O", 0.5527, 0.8471, 0.4514], ["O", 0.47, 0.1724, 0.4546], ["O", 0.252, 0.4256, 0.9436], ["Tm", 0.4259, 0.6198, 0.7965], ["O", 0.7967, 0.0654, 0.5975], ["O", 0.2968, 0.047, 0.8615], ["O", 0.2519, 0.7449, 0.4535], ["O", 0.9767, 0.9479, 0.6982], ["Tm", 0.4135, 0.8833, 0.7245], ["O", 0.349, 0.9473, 0.9769], ["Tm", 0.2875, 0.6152, 0.5199], ["Tm", 0.6321, 0.5173, 0.5239], ["O", 0.5547, 0.5622, 0.6487], ["O", 0.258, 0.7282, 0.7557], ["Tm", 0.1766, 0.8288, 0.633], ["O", 0.6151, 0.9375, 0.6974], ["O", 0.4484, 0.8658, 0.8015], ["Tm", 0.9552, 0.109, 0.6421], ["O", 0.2805, 0.7966, 0.5654], ["Tm", 0.8175, 0.2418, 0.548], ["Tm", 0.9832, 0.343, 0.8287], ["O", 0.3817, 0.7778, 0.6572], ["O", 0.3177, 0.2423, 0.573], ["O", 0.6613, 0.3966, 0.7292], ["O", 0.5429, 0.9639, 0.5824], ["O", 0.6211, 0.553, 0.828], ["Tm", 0.7838, 0.9948, 0.7377], ["O", 0.0417, 0.8795, 0.9755], ["O", 0.4346, 0.6763, 0.9758], ["O", 0.7813, 0.1567, 0.6858], ["O", 0.1001, 0.6362, 0.9547], ["O", 0.8976, 0.5192, 0.6872], ["O", 0.5718, 0.4861, 0.9504], ["Tm", 0.4678, 0.0759, 0.8179], ["O", 0.9639, 0.8445, 0.5268], ["O", 0.6317, 0.1456, 0.7733], ["O", 0.8203, 0.7607, 0.7547], ["Tm", 0.056, 0.5028, 0.6385], ["O", 0.121, 0.0362, 0.4513], ["Tm", 0.0388, 0.7584, 0.7326], ["Tm", 0.8152, 0.6428, 0.8157], ["Tm", 0.2497, 0.1864, 0.6414], ["O", 0.7479, 0.2604, 0.4497], ["O", 0.1274, 0.0272, 0.604], ["Tm", 0.1277, 0.0867, 0.7402], ["O", 0.1669, 0.3442, 0.8652], ["O", 0.9951, 0.3032, 0.6023], ["O", 0.1271, 0.5317, 0.5574], ["O", 0.6968, 0.7082, 0.5542], ["O", 0.0049, 0.1513, 0.5256], ["O", 0.5991, 0.3169, 0.5593], ["Tm", 0.6414, 0.3519, 0.9045], ["Tm", 0.8806, 0.3302, 0.7207], ["O", 0.6617, 0.0169, 0.9753], ["Tm", 0.6669, 0.3518, 0.8028], ["Tm", 0.7613, 0.9217, 0.5451], ["O", 0.9479, 0.155, 0.9759]]}, "definitions": "The barrier for holes is the channel's valence edge less the insulator's, and that for electrons is the insulator's conduction edge less the channel's. By our own rule, the glass's valence edge passes over one filled level for every 20 anions, which in oxides usually puts it 0.2 to 0.7 eV under the highest, and with nitrogen can put it further. Its conduction edge passes over up to as many empty levels that are spread over fewer than ten atoms.", "run_times": ["r²SCAN and HSE06 on the channel's crystal in our DFT code (8 atoms): 9 s on 16 vCPUs (AMD EPYC).", "melt, quench and vibrations of the glass with PET-MAD, 6 runs (100 atoms): 1,040 to 2,305 s each on 4 vCPUs (AMD EPYC, Intel Xeon).", "r²SCAN relaxation of the glass in our DFT code, 6 runs (100 atoms): 101 to 878 s each on 16 vCPUs (AMD EPYC, Intel Xeon).", "levels of the glass in our DFT code, once with HSE06 and twice with dielectric-dependent PBE0, 6 runs (100 atoms): 205 to 472 s each on 16 vCPUs (AMD EPYC, Intel Xeon).", "melt and quench of the insulator on the channel with PET-MAD, 10 runs (230 atoms): 576 to 1,562 s each on 16 vCPUs (AMD EPYC, Intel Xeon).", "r²SCAN relaxation of the stack in our DFT code, 10 runs (230 atoms): 141 to 214 s each on 16 vCPUs (AMD EPYC, Intel Xeon)."]}